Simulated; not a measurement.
{"property": "capture of carriers at a defect's level", "host": "β-Si₃N₄", "formula": "Si3N4", "space_group": "P6_3/m", "defect": "C on a site of Si next to Ti on a site of Si", "symbol": "C_Si–Ti_Si", "level": "(0/-1)", "method": "Every value is calculated by DFT, and not measured, in our plane-wave PAW DFT code. Each is under its method's name: the screened hybrid HSE06; DD-r²SCAN, which is r²SCAN with a share of 1/ε∞ = 0.248 of unscreened exact exchange; the middle-range hybrid HISS; or plain r²SCAN, whose gap is too narrow. The cell has 168 sites, on r²SCAN's lattice, with one mean-value k-point and smooth cutoffs centred on 480 eV (HSE06 and HISS) and 510 eV (DD-r²SCAN and r²SCAN). Each charge's start came from a search of many sites, shapes and spins in r²SCAN and HSE06, on an earlier build. HSE06 relaxed those starts. To find two states that a downhill path joins, one charge's structure is then given the other charge and relaxed. Each method relaxed both states at those spins, and followed each along the line through the minima, with closed shells kept unpolarised. Lower electronic states were searched for at both minima's structures, and not at the other points. The points take a looser SCF tolerance than the default, which moved a test's energy by under 0.2 meV. Where the carrier leaves its orbital on the defect, the difference of the two curves is extended as a straight line. Levels have Kumagai and Oba's correction (Phys. Rev. B 89, 195205), and count from that method's own band edges. The ions beyond the cell are added, as a second vibration that a point charge displaces, to the relaxation energies, Huang–Rhys factors, light, barriers and cross-sections. Cross-sections follow Alkauskas, Yan and Van de Walle (Phys. Rev. B 90, 075202), on each method's anharmonic curves. All take HSE06's electron–phonon coupling with the bands within 26 meV of the edge, uncorrected for the cell's charge, and a point charge's Sommerfeld factor at HSE06's harmonic mean mass. That analysis is by our own code. There is no spin–orbit coupling, dispersion term, vibrational entropy or narrowing of the gap by vibrations.", "lab_check": {"result": "This kind missed most of the marks that were set before it was compared with measurements. Only its levels passed. The figures are HSE06's, mostly for Si, Ge and GaN, and no gate oxide or silicon nitride was checked.", "levels": "Passed in HSE06 and DD-r²SCAN, and missed in the other two. 55 of 57 were found, and missed by 0.13 eV on average (10% of the gap), and by up to 0.67. DD-r²SCAN's missed by 0.13, HISS's by 0.18 and r²SCAN's by 0.28. Differences within a host missed by 0.14 eV, which is 90% of their mean size, though those over 0.2 eV had the right sign in 93% of pairs. The only three in oxides (Ga₂O₃ and ZnO) were all about 0.4 eV too shallow (34 to 71% of their depth). HSE06's gaps of GaN and AlN are 8% too narrow, and the other hybrids' 5 to 16% too wide. Oxides' gaps may be further off.", "relaxation_energies": "Missed. 20 were too large by 0.17 eV on average (53% of the measured mean), as an offset and not a factor, and the other hybrids' were larger still. In GaN about 0.07 eV of that comes from how the measured ones are defined. Changes within a host were good to 28%, and those over 0.1 eV had the right sign in 96% of pairs. Ten phonon energies were 37% too low, largely as they leave out the ions beyond the cell.", "light": "Missed. All 16 energies were too low, by 0.45 eV on average (17%; DD-r²SCAN's missed by 12% and HISS's by 11%) and by up to 1.3 in ZnO, though changes over 0.2 eV within a host all had the right sign. Ten widths in GaN were within 11% on average, but their order was unreliable.", "cross_sections": "Missed badly. 30 of 44 got a value. The 16 that release under three times their relaxation energy were off by a median factor of 10, and by up to 10⁵. The other 14 were off by a median factor of about 6,000, and by up to 10¹⁰ or more, nearly all too low, as were all 7 at attractive centres.", "barriers": "Missed. The cross-sections' own had a value for only 11, which missed by 0.02 eV on average, or as much as their size. Of the 16 classical barriers on the curves, 8 were under 0.1 eV, and the rest were 0.12 to 2.3 eV. So a high barrier or a small cross-section here doesn't show that the real capture is slow."}, "known_error": "A random sample, of 69 levels of 25 defects, was repeated in HSE06 in a cell about twice as large, at one k-point. In gaps over 2 eV the levels moved by 0.3% of the gap on average, the relaxation energies by 1.5% of their mean and the barriers by 5% of theirs. In narrower gaps those were 1.3%, 7% and 27%, the last mostly in a few cases. Cross-sections typically moved under twofold, but at worst by over 10⁵ (in Ge). By the later, fuller set of those repeats, about one in nine distances between the minima, and one in seven Huang–Rhys factors, moved by 10% or more. Searching 26 crossings in all coordinates changed their barriers by about 20% of their mean, and lowered 5 by over 0.1 eV. In a small cell, VASP's HSE06 repeated 172 sums of the two relaxation energies to 0.3% of their mean in the wider gaps, and to 0.5% in the narrower. In one more it ended in another electronic state, and was 55% higher. A barrier that rests on an extended curve is rough. Searching 61 defects again, with three times the random moves, found a lower state at 7 of their 183 stable charges (4%).", "definitions": "Q is the mass-weighted distance along the straight line from the higher charge's minimum (x = 0) to the lower's (x = 1). A charge's relaxation energy is its energy at the other's structure above its own minimum. Its phonon energy is from the cell's curvature along Q about that minimum, and its Huang–Rhys factor counts the phonons in its relaxation. A barrier on the curves is the least classical energy at which the two states meet, with the carrier at its band's edge. Tunnelling or a crossing off the line can make a real activation energy far lower, and a repulsive centre's field adds to it. Marcus's is (released − λ)²/4λ, for the mean relaxation energy λ, where the two are within twofold. A capture is inverted if it releases more than the final charge's relaxation energy. Light's energies are vertical ones, between the level and that band's edge. They're given where they lie in the gap and both charges keep the carrier on the defect, and don't show that it glows. A width is at half height, for a Gaussian. It takes one vibration along the line for all those in the cell, and so is narrower than they would give wherever soft and stiff ones both take part. A cross-section is for direct capture by many phonons alone, into one final structure, and is the coefficient over √(3kT/m), with the density-of-states mass. It leaves out capture through excited or hydrogen-like states, other vibrations, Auger capture and light, so a real one can be far larger. The carrier is taken to be in its band, though many oxides trap holes by themselves. A host's atom between the sites, with an empty site beside it, has sometimes just swung aside by about 1 Å, with its bonds whole. A small v is a vacancy.", "notes_with_values_in_HSE06_unless_they_name_another_method": ["Some of these results are doubtful; see the notes after them."], "band_gap_eV": {"HSE06": 5.77, "DD-r²SCAN": 6.95, "HISS": 6.62, "r²SCAN": 4.99}, "level_above_valence_band_eV": {"HSE06": 3.09, "DD-r²SCAN": 3.45, "HISS": 3.2, "r²SCAN": 2.74}, "distance_between_the_minima_u½Å": {"HSE06": 0.96, "DD-r²SCAN": 1.0, "HISS": 0.96, "r²SCAN": 1.0}, "longest_move_of_an_atom_Å": {"HSE06": 0.07, "DD-r²SCAN": 0.08, "HISS": 0.08, "r²SCAN": 0.09}, "part_of_each_relaxation_energy_from_ions_beyond_the_cell_eV": 0.21, "states": [{"charge": 0, "net_spin_μB": 0, "structure_in_HSE06": "One Ti lies 0.41 Å from a 4-fold site of Si, with 5 N at 1.87 to 2.45 Å. One C lies 0.56 Å from a 4-fold site of Si, with 3 N at 1.37 to 1.40 Å. Those two atoms are 2.92 Å apart.", "relaxation_energy_eV": {"HSE06": 0.7, "DD-r²SCAN": 0.74, "HISS": 0.77, "r²SCAN": 0.65}, "phonon_energy_meV": {"HSE06": 68, "DD-r²SCAN": 69, "HISS": 73, "r²SCAN": 62}, "Huang_Rhys_factor": {"HSE06": 8.8, "DD-r²SCAN": 9.4, "HISS": 9.3, "r²SCAN": 8.7}}, {"charge": -1, "net_spin_μB": 1, "structure_in_HSE06": "One Ti lies 0.48 Å from a 4-fold site of Si, with 5 N at 1.93 to 2.43 Å. One C lies 0.59 Å from a 4-fold site of Si, with 3 N at 1.34 to 1.40 Å. Those two atoms are 2.92 Å apart.", "relaxation_energy_eV": {"HSE06": 0.71, "DD-r²SCAN": 0.76, "HISS": 0.79, "r²SCAN": 0.55}, "phonon_energy_meV": {"HSE06": 67, "DD-r²SCAN": 67, "HISS": 72, "r²SCAN": 61}, "Huang_Rhys_factor": {"HSE06": 9.1, "DD-r²SCAN": 9.8, "HISS": 9.7, "r²SCAN": 7.2}}], "electron_capture": {"reaction": "C_Si–Ti_Si(0) + e⁻ → C_Si–Ti_Si(-1)", "centre": "neutral", "energy_released_eV": {"HSE06": 2.68, "DD-r²SCAN": 3.5, "HISS": 3.43, "r²SCAN": 2.25}, "barrier_rests_on_an_extended_curve_in": "HSE06, DD-r²SCAN, HISS and r²SCAN", "barrier_on_the_curves_eV": {"DD-r²SCAN": "over 2.5"}, "Marcus's_barrier_eV": {"HSE06": 1.39, "DD-r²SCAN": "over 2.5", "HISS": 2.24, "r²SCAN": 1.14}, "emitted_light_eV": {"HSE06": 1.97, "DD-r²SCAN": 2.74, "HISS": 2.64, "r²SCAN": 1.7}, "its_width_at_0_K_eV": {"HSE06": 0.58, "DD-r²SCAN": 0.6, "HISS": 0.62, "r²SCAN": 0.47}, "absorbed_light_that_frees_the_carrier_eV": {"HSE06": 3.38, "DD-r²SCAN": 4.24, "HISS": 4.2, "r²SCAN": 2.9}, "doubts_on_the_cross_section": "In HSE06 the capture releases over three times its relaxation energy, where one vibration gives far too little, and other routes usually take over. With the coupling at C_Si–Ti_Si(0) instead, HSE06 gives 2.4e-23 cm².", "direct_multiphonon_cross_section_at_300_K_cm²": {"HSE06": 2.8e-22, "DD-r²SCAN": "under 1e-24", "HISS": "under 1e-24", "r²SCAN": 3.3e-22}, "in_HSE06": {"coupling_eV_per_u½Å": 0.06, "coupling_taken_at": "C_Si–Ti_Si(-1)", "Sommerfeld_factor_at_300_K": 1.0, "coefficient_at_300_K_cm³_per_s": 3.9e-15, "cross_section_cm²": {"150 K": 2.4e-22, "450 K": 6.3e-22}, "its_activation_energy_near_300_K_eV": 0.03}}, "hole_capture": {"reaction": "C_Si–Ti_Si(-1) + h⁺ → C_Si–Ti_Si(0)", "centre": "attractive", "energy_released_eV": {"HSE06": 3.09, "DD-r²SCAN": 3.45, "HISS": 3.2, "r²SCAN": 2.74}, "barrier_on_the_curves_eV": {"DD-r²SCAN": "over 2.5"}, "Marcus's_barrier_eV": {"HSE06": 2.02, "DD-r²SCAN": 2.44, "HISS": 1.87, "r²SCAN": 1.92}, "emitted_light_eV": {"HSE06": 2.39, "DD-r²SCAN": 2.71, "HISS": 2.43, "r²SCAN": 2.09}, "its_width_at_0_K_eV": {"HSE06": 0.57, "DD-r²SCAN": 0.58, "HISS": 0.6, "r²SCAN": 0.54}, "absorbed_light_that_frees_the_carrier_eV": {"HSE06": 3.79, "DD-r²SCAN": 4.21, "HISS": 3.99, "r²SCAN": 3.29}, "doubts_on_the_cross_section": "In HSE06 the capture releases over three times its relaxation energy, where one vibration gives far too little, and other routes usually take over. The coupling along the line is very weak, as it is where symmetry forbids it, so other vibrations, or a band just past the edge, may carry the capture. An attractive centre often captures much faster through its hydrogen-like states.", "direct_multiphonon_cross_section_at_300_K_cm²": {"HSE06": "under 1e-24", "DD-r²SCAN": "under 1e-24", "HISS": "under 1e-24", "r²SCAN": "under 1e-24"}, "in_HSE06": {"coupling_eV_per_u½Å": 0.0017, "coupling_taken_at": "C_Si–Ti_Si(0)", "Sommerfeld_factor_at_300_K": 21.0}}, "agreement_between_methods": {"the_level_lies": {"in the gap's upper half": "HSE06 and r²SCAN", "in the gap's lower half": "DD-r²SCAN and HISS"}, "the_lower_barrier_on_the_curves_is": {"the electron's": "HSE06", "neither, within 0.05 eV or both too high": "DD-r²SCAN", "the hole's": "HISS and r²SCAN"}, "the_electron's_capture_is": {"inverted": "HSE06, DD-r²SCAN, HISS and r²SCAN"}, "the_hole's_capture_is": {"inverted": "HSE06, DD-r²SCAN, HISS and r²SCAN"}, "range_of_λ_among_the_hybrids_as_percent_of_its_mean": 11}, "atoms_in_HSE06": {"orbital_that_takes_the_carrier": "By Löwdin's projections at x = 0.5 and one k-point, which can make like atoms differ, it has 85% on Ti1 (mostly d), and 0% on the half of the atoms that is furthest from the defect.", "bonds_and_near_distances_that_change_most_Å_from_0_to_-1": ["N6–Ti1 2.029 → 2.158", "N4–Ti1 1.874 → 1.935", "N5–Ti1 1.874 → 1.935", "N1–Ti1 1.935 → 1.988", "Si2–N6 1.739 → 1.697", "Si1–N6 1.739 → 1.697"], "columns": "atom | place at x = 0, in Å from the defect's middle | move to x = 1, in Å | moments at x = 0 and 1, in μB | Bader charges likewise", "nearest_atoms": ["C1 | 1.36 -0.53 0.00 | 0.02 -0.03 0.00 | 0.00 0.01 | 1.44 1.46", "N1 | 0.02 -0.82 0.00 | 0.06 -0.03 0.00 | 0.00 0.02 | -1.67 -1.74", "N2 | 2.02 -0.53 1.23 | 0.03 0.00 0.01 | 0.00 0.00 | -1.82 -1.84", "N3 | 2.02 -0.53 -1.23 | 0.03 0.00 -0.01 | 0.00 0.00 | -1.82 -1.84", "N4 | -1.74 1.43 -1.60 | -0.01 0.02 -0.07 | 0.00 0.01 | -2.12 -2.23", "N5 | -1.74 1.43 1.60 | -0.01 0.02 0.07 | 0.00 0.01 | -2.12 -2.23", "Si1 | -3.89 -1.11 1.43 | -0.01 0.00 -0.01 | 0.00 0.00 | 3.18 3.18", "Si2 | -3.89 -1.11 -1.44 | -0.01 0.00 0.01 | 0.00 0.00 | 3.18 3.18"]}, "curves_in_HSE06": {"columns": "x | Q in u½Å | the cell's energy in eV above its own minimum, of C_Si–Ti_Si(0) | of C_Si–Ti_Si(-1). Brackets mark a point that the curve leaves out, as one charge's electrons are changing their state there or before it, and a dash one that wasn't obtained.", "points": ["-2.15 | -2.05 | 2.615 | –", "-1.60 | -1.53 | 1.412 | –", "-1.07 | -1.02 | 0.610 | (1.839)", "-0.53 | -0.50 | 0.145 | 1.169", "0.00 | 0.00 | 0.000 | 0.502", "0.25 | 0.24 | 0.032 | 0.281", "0.50 | 0.48 | 0.125 | 0.124", "0.75 | 0.72 | 0.279 | 0.031", "1.00 | 0.96 | 0.491 | 0.000", "1.53 | 1.46 | 1.130 | 0.137", "2.11 | 2.02 | 2.109 | 0.595", "2.71 | 2.59 | 3.412 | 1.395", "3.35 | 3.20 | 5.103 | 2.594"]}, "host_crystal": {"primitive_cell_Å": ["0.0000 0.0000 -2.9061", "3.8027 -6.5865 0.0000", "-7.6055 0.0000 0.0000"], "supercell_matrix": [[0, 2, 1], [0, 1, -1], [-4, -1, 0]], "nearest_image_Å": 13.2, "means_over_directions_in_r²SCAN": {"optical_permittivity": 4.02, "static_permittivity": 7.75, "mean_longitudinal_optical_phonon_meV": 130}, "masses_of_one_band_and_valley_in_HSE06": {"electron": {"density_of_states": 0.71, "harmonic_mean": 0.47}, "hole": {"density_of_states": 1.0, "harmonic_mean": 0.96}}}, "notes_on_the_results": {"notes_with_values_in_HSE06_unless_they_name_another_method": ["This C_Si–Ti_Si(0) lies 0.24 eV above the lowest that was found at that charge, and so is metastable. The level between the two charges' lowest states is at 3.33 eV from the valence band's edge."]}, "run_times": ["HSE06 relaxation and search for lower electronic states in our DFT code, 4 runs (168 atoms): 18 to 36 s each on one H100.", "HSE06 in our DFT code: both charges' relaxations, the points of both curves, and the searches for lower electronic states (168 atoms): 157 s on one H100.", "HSE06 relaxation of the perfect supercell, and band edges in the primitive cell, in our DFT code (168 atoms): 27 s on one H200.", "HSE06 electron–phonon couplings with the band edges in our DFT code (168 atoms): 107 s on one H100.", "DD-r²SCAN in our DFT code: both charges' relaxations, the points of both curves, and the searches for lower electronic states (168 atoms): 171 s on one H100.", "DD-r²SCAN relaxation of the perfect supercell, and band edges in the primitive cell, in our DFT code (168 atoms): 17 s on one H200.", "HISS in our DFT code: both charges' relaxations, the points of both curves, and the searches for lower electronic states (168 atoms): 193 s on one H100.", "HISS relaxation of the perfect supercell, and band edges in the primitive cell, in our DFT code (168 atoms): 37 s on one H200.", "r²SCAN in our DFT code: both charges' relaxations, the points of both curves, and the searches for lower electronic states (168 atoms): 632 s on 32 vCPUs (AMD EPYC 9755).", "r²SCAN relaxation of the perfect supercell, and band edges in the primitive cell, in our DFT code (168 atoms): 12 s on 32 vCPUs (AMD EPYC)."]}